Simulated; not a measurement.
{"formula": "Zn3Al2", "space_group": "R-3m", "property": "relaxed structure and formation energy", "method": {"name": "r²SCAN", "program": "dft", "known_error": "On alloys and other crystals with few anions or none in our tests, it missed measured formation enthalpies by 0.05 eV per atom and volumes by 1.5% on average. Its competing phases and elements may have used any of our builds. Put on one zero, their energies agreed within 0.13 meV per atom in nine of ten, but about one magnetic run in fifty ended in another state."}, "notes": ["A learned potential took the relaxation's first steps, and DFT finished it. No distortion of lower symmetry was looked for, except any that an order of spins or orbitals brings, so the crystal may be unstable against one.", "The hull is built from a list of measured and predicted phases of these elements, in the same method. Most of those were relaxed by a learned potential and then loosely by DFT, which in a few left the potential's cell as it was.", "The states at the Fermi level are averaged over about 0.1 eV.", "A label such as Zn1 counts that element's sites, in the structure's order.", "The formation energy is relative to hcp Zn and fcc Al."], "structure": {"cell": {"a": 2.776, "c": 33.824}, "sites": [["Zn", "3a", 0, 0, 0], ["Zn", "6c", 0, 0, 0.3981], ["Al", "6c", 0, 0, 0.2013]], "relaxed_in": "r²SCAN", "before_relaxation": {"source": "a calculated one from the Alexandria database", "space_group": "R-3m", "cell": {"a": 2.885, "c": 32.93}, "sites": [["Zn", "3a", 0, 0, 0], ["Zn", "6c", 0, 0, 0.3986], ["Al", "6c", 0, 0, 0.2017]]}}, "values": {"formation_energy_eV_per_atom": 0.026, "energy_above_hull_meV_per_atom": 26, "cohesive_energy_eV_per_atom": 2.29, "band_gap_eV": 0.0, "states_at_fermi_level_per_eV_per_atom": 0.29, "unenhanced_sommerfeld_coefficient_mJ_per_K2_per_mol_of_atoms": 0.68, "density_g_per_cm3": 5.52, "volume_Å3_per_atom": 15.05, "magnetic_order": "none", "dimensions_of_bonding": 3, "is_polar": false, "nearest_neighbours_Å": {"Zn–Zn": 2.71, "Al–Al": 2.78}, "neighbours": {"Zn1": "12 Zn (6 at 2.71 and 6 at 2.78 Å) [cuboctahedron]", "Zn2": "9 Zn (3 at 2.71 and 6 at 2.78 Å) and 3 Al at 2.78 Å [cuboctahedron]", "Al": "9 Al (6 at 2.78 and 3 at 2.84 Å) and 3 Zn at 2.78 Å [cuboctahedron]"}, "lowest_mixture_of_other_formulas": [{"formula": "Zn", "share_of_atoms": 0.6}, {"formula": "Al", "share_of_atoms": 0.4}], "energy_above_that_mixture_meV_per_atom": 26}, "notes_on_the_results": {"notes": ["No lower state came from starting with parallel spins."]}, "run_times": {"relaxation_and_ground_state": ["The learned potential PET-MAD, first guess at the structure, which DFT may not use (5 atoms): 12 s on 4 vCPUs (AMD EPYC).", "r²SCAN single point, 5 runs (5 atoms): from 6 s (512 k-points, light settings) to 8 s (1,568 k-points) on 4 vCPUs (AMD EPYC), summing to 36 s.", "r²SCAN relaxation (5 atoms, 675 k-points, 5 steps): 12 s on 4 vCPUs (AMD EPYC).", "r²SCAN relaxation (5 atoms, 1,568 k-points, 9 steps): 11 s on 16 vCPUs (AMD EPYC).", "r²SCAN single point with band energies (5 atoms, 675 k-points, bands at 315 k-points): 15 s on 4 vCPUs (AMD EPYC).", "Together these used 7.9 vCPU-minutes."]}}